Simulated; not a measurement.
{"formula": "NaBiO2", "space_group": "C2/c", "property": "relaxed structure and formation energy", "method": {"name": "r²SCAN", "program": "dft", "known_error": "On oxides and halides in our tests, it missed measured formation enthalpies by 0.07 eV per atom and volumes by 1% on average. Its competing phases and elements may have used any of our builds. Put on one zero, their energies agreed within 0.13 meV per atom in nine of ten, but about one magnetic run in fifty ended in another state."}, "notes": ["A learned potential took the relaxation's first steps, and DFT finished it. No distortion of lower symmetry was looked for, except any that an order of spins or orbitals brings, so the crystal may be unstable against one.", "The values with spin–orbit coupling rest on a further run, with no atom moved. All the others leave it out. In our tests on four compounds of Pb, formation energies lay 0.12 eV per atom below measured enthalpies on average without the coupling, and 0.03 below with it.", "The hull is built from a list of measured and predicted phases of these elements, in the same method. Most of those were relaxed by a learned potential and then loosely by DFT, which in a few left the potential's cell as it was.", "Without spin–orbit coupling, which lowers free atoms of Tl, Pb, Bi and Po, the cohesive energy is too high.", "The formation energy is relative to bcc Na, rhombohedral Bi and O₂ molecules.", "The gap in r²SCAN is typically 20 to 30% too narrow, by our tests."], "structure": {"cell": {"a": 7.374, "b": 7.223, "c": 5.883, "beta": 127.64}, "sites": [["Na", "4e", 0, 0.1275, 0.25], ["Bi", "4e", 0, 0.6182, 0.25], ["O", "8f", 0.2114, 0.4237, 0.249]], "relaxed_in": "r²SCAN", "before_relaxation": {"source": "a measured one from the Crystallography Open Database", "space_group": "C2/c", "cell": {"a": 7.392, "b": 7.255, "c": 5.882, "beta": 127.69}, "sites": [["Na", "4e", 0, 0.1255, 0.25], ["Bi", "4e", 0, 0.6166, 0.25], ["O", "8f", 0.2102, 0.4253, 0.2492]]}}, "values": {"formation_energy_eV_per_atom": -1.479, "energy_above_hull_meV_per_atom": 0, "cohesive_energy_eV_per_atom": 3.74, "band_gap_eV": 1.53, "gap_is_direct": true, "least_direct_gap_eV": 1.53, "density_g_per_cm3": 7.07, "volume_Å3_per_atom": 15.51, "magnetic_order": "none", "formation_energy_with_spin_orbit_eV_per_atom": -1.385, "band_gap_with_spin_orbit_eV": 1.55, "least_direct_gap_with_spin_orbit_eV": 1.55, "dimensions_of_bonding": 3, "is_polar": false, "nearest_neighbours_Å": {"Bi–O": 2.1, "Na–O": 2.39}, "neighbours": {"Na": "6 O (2 at 2.39, 2 at 2.58 and 2 at 2.65 Å)", "Bi": "4 O (2 at 2.10 and 2 at 2.36 Å, the nearest two 96° apart) [BiO₄, all to one side, with angles of 81, 89, 96 and 165°]", "O": "2 Bi at 2.10 and 2.36 Å and 3 Na (1 at 2.39, 1 at 2.58 and 1 at 2.65 Å)"}, "shortest_distances_of_other_pairs_Å": {"Bi–Bi": 3.4, "Na–Bi": 3.47, "Na–Na": 3.47}, "lowest_mixture_of_other_formulas": [{"formula": "Na2Bi4O7", "space_group": "C2/c", "share_of_atoms": 0.65, "formation_energy_eV_per_atom": -1.404, "structure_is_from": "the Materials Project"}, {"formula": "Na3BiO3", "space_group": "I-43m", "share_of_atoms": 0.35, "formation_energy_eV_per_atom": -1.563, "structure_is_from": "the Materials Project"}], "energy_above_that_mixture_meV_per_atom": -19}, "measured": ["Measured at an unlisted temperature: a = 7.392 Å, b = 7.255 Å, c = 5.882 Å and β = 127.69° (Zeitschrift für Kristallographie 223, 431, 2008; COD 8103708). The relaxed volume is 0.6% smaller. In the measured cell, the relaxed fractional coordinates put every atom within 0.02 Å of its measured place.", "Measured: volume 15.60 Å³/atom (diffraction)."], "notes_on_the_results": {"notes": ["Through its 6 O, Na shares edges with 4 Na and 3 Bi, and corners with 4 Na (Na–O–Na 161°) and 6 Bi. Through its 4 O, Bi shares edges with 3 Na and 2 Bi, and corners with 6 Na.", "Learned potentials relaxed some other structures of this formula and put them higher, and DFT didn't calculate them. The nearest is in space group Ibam, and is estimated to lie about 115 meV per atom higher.", "The relaxed crystal is itself among the listed phases, one from the Materials Project, and the Materials Project or the COD lists a sample in its space group.", "No moments survive from a start with parallel spins.", "The band gap is direct, at the zone-boundary point k = (0, 1, 0). Here k is in the reciprocal axes of the conventional cell."]}, "run_times": {"relaxation_and_ground_state": ["r²SCAN single point, 3 runs (8 atoms): from 7 s (75 k-points, spin-polarised) to 10 s (294 k-points) on 4 vCPUs (AMD EPYC), summing to 24 s.", "r²SCAN relaxation (8 atoms, 75 k-points, 7 steps): 10 s on 4 vCPUs (AMD EPYC).", "r²SCAN single point with band energies, 2 runs (8 atoms, 75 k-points): 5 s (bands at 5 k-points) and 11 s (bands at 151 k-points) on 4 vCPUs (AMD EPYC).", "r²SCAN+SOC single point with band energies (8 atoms, 60 k-points, bands at 11 k-points): 11 s on 4 vCPUs (AMD EPYC).", "Together these used 4.1 vCPU-minutes."]}}